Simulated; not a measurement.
{"formula": "SrCa2Ir", "space_group": "Pnma", "property": "Mössbauer parameters", "of": {"nucleus": "193Ir"}, "method": {"name": "r²SCAN", "program": "dft", "known_error": "These runs use's own PAW data, which differ from the ground state's."}, "notes": ["Spin–orbit coupling is left out, which can move the gradients at and beside Ir. In our tests it moved some heavy elements' by next to nothing, and Bi's in Bi₂Se₃ by over half."], "values": {"sites": {"Ir": {"isomer_shift_mm_per_s": 2.01, "quadrupole_splitting_mm_per_s": 1.47, "Vzz_1e21_V_per_m2": 9.5, "asymmetry": 0.08, "Vzz_axis": "along a"}}}, "structure": {"cell": {"a": 8.053, "b": 9.397, "c": 6.425}, "sites": [["Sr", "4c", 0.0376, 0.25, 0.1197], ["Ca", "8d", 0.164, 0.0665, 0.6474], ["Ir", "4c", 0.3776, 0.25, 0.9285]], "relaxed_in": "r²SCAN", "starting_structure": "a calculated one from the Alexandria database"}, "ground_state": {"method": "r²SCAN", "program": "dft", "energy_above_hull_meV_per_atom": 35, "magnetic_order": null}, "notes_on_the_results": {"notes": ["The parameters are for atoms at rest. Velocities are for the γ ray of 73 keV. The splitting has the sign of eQVzz, for the ground level's tabulated quadrupole moment Q of +751 mb (Stone, IAEA, INDC(NDS)-0833, 2021).", "By Löwdin's projections in the DFT code, Ir's d orbitals hold 8.39 electrons, and dxy + dx²−y² − (dxz + dyz)/2 − dz² is −0.03, with z along the axis of Vzz. These counts move charge from anions to cations, so they compare only between sites with like neighbours, and to about 0.03 electron. A positive imbalance makes Vzz more positive, but uneven p orbitals, which aren't counted, often outweigh it.", "The isomer shift is against Ir metal, from the density at the nucleus by a straight line that is fitted to the measured shifts of 7 sites. So few sites make the known error itself unsure, and five of them are complex ions, which we calculated in salts of our own choice.", "The remaining notes are on the crystal's structure and ground state.", "Another structure of this formula, one from Alexandria in space group Cmcm, lies 8 meV per atom below the crystal."]}, "run_times": {"this_property": ["r²SCAN single point with electric field gradients (16 atoms, 420 k-points): 2.2 min on 4 vCPUs (Intel Xeon).", "r²SCAN single point with electric field gradients on a coarser k-mesh as a check (16 atoms, 200 k-points): 73 s on 4 vCPUs (Intel Xeon).", "r²SCAN single point (16 atoms, 200 k-points): 21 s on 16 vCPUs (Intel Xeon).", "Together these used 19 vCPU-minutes."]}}